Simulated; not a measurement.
{"material": "amorphous As₁₇Ge₁₀Se₇₃", "nominal_atomic_percent": {"As": 17.0, "Ge": 10.0, "Se": 73.0}, "how_its_cells_were_made": "A learned potential (a NEP) cooled 6 melts of about 100 atoms (starting temperature 1200 K) at 0.7 K/ps, under 0.3 GPa, and another, PET-MAD, annealed them. VASP, in r²SCAN+rVV10 without spin, then relaxed each glass's atoms and volume at 0 K. The melts were cooled under a load, which was chosen to bring six trial glasses near their measured densities. So fast a quench leaves more disorder than a real glass has, and the composition may really crystallise or unmix.", "cell": "Number 2 of 6. One cell's values scatter about the glass's.", "atoms_in_the_cell": {"As": 18, "Ge": 10, "Se": 75}, "structure": {"method": "A learned potential's quench, last relaxed in r²SCAN+rVV10 by our DFT code.", "cubic_cell_side_angstrom": 14.543, "positions_angstrom": {"As": [[8.4, 1.39, 14.37], [11.1, 8.73, 1.42], [8.48, 9.0, 3.68], [9.75, 3.37, 11.83], [14.01, 0.61, 11.0], [8.8, 6.58, 5.97], [2.02, 11.0, 4.55], [7.48, 9.14, 10.02], [11.16, 0.42, 1.87], [5.96, 9.75, 8.05], [6.3, 13.04, 5.17], [10.02, 10.89, 11.78], [8.76, 1.13, 4.19], [5.48, 9.33, 3.24], [12.93, 5.92, 2.39], [12.21, 7.5, 5.44], [9.02, 6.22, 10.61], [2.86, 1.22, 9.36]], "Ge": [[4.19, 4.29, 9.14], [5.27, 13.18, 8.23], [4.7, 6.19, 13.52], [5.42, 3.06, 0.6], [13.08, 7.83, 13.32], [12.88, 4.25, 13.85], [13.51, 12.59, 8.61], [13.82, 10.34, 6.58], [3.27, 5.29, 5.81], [4.04, 11.75, 1.44]], "Se": [[10.29, 10.47, 2.88], [4.42, 7.91, 8.38], [13.93, 6.05, 4.59], [3.14, 9.83, 13.15], [12.53, 2.81, 5.28], [2.77, 1.93, 4.78], [3.17, 12.1, 13.84], [13.55, 8.12, 7.36], [0.12, 14.04, 0.7], [4.09, 13.35, 6.17], [13.36, 0.39, 8.64], [10.95, 4.77, 10.28], [3.86, 6.28, 1.26], [10.98, 5.85, 6.65], [5.55, 4.67, 5.97], [8.74, 10.74, 13.85], [6.08, 4.25, 13.24], [10.58, 13.24, 11.88], [12.55, 9.9, 14.43], [5.79, 7.06, 2.33], [0.67, 7.06, 14.05], [13.78, 0.85, 5.0], [10.98, 2.15, 6.98], [0.24, 7.37, 1.8], [3.01, 9.81, 2.5], [6.09, 0.82, 0.13], [8.33, 11.37, 10.14], [9.66, 13.65, 5.16], [5.11, 0.44, 9.77], [6.4, 0.78, 4.42], [11.45, 2.41, 13.32], [0.74, 10.84, 11.43], [9.6, 1.62, 10.15], [0.16, 4.28, 12.26], [7.45, 13.0, 7.32], [2.69, 1.33, 13.76], [0.95, 11.57, 7.74], [8.58, 14.41, 11.26], [12.44, 13.49, 0.4], [0.39, 1.47, 13.86], [3.09, 2.93, 1.0], [5.65, 5.83, 10.25], [13.99, 2.99, 10.43], [9.47, 8.09, 9.1], [6.76, 3.65, 2.5], [6.25, 8.02, 13.55], [11.43, 6.17, 13.91], [2.77, 8.74, 6.91], [8.87, 2.63, 6.13], [9.09, 14.01, 1.13], [12.95, 8.04, 10.95], [5.39, 2.93, 7.58], [3.15, 6.36, 11.84], [5.18, 9.46, 12.06], [8.73, 3.39, 1.25], [11.93, 11.68, 7.09], [0.61, 8.62, 10.54], [6.25, 10.96, 1.61], [3.22, 7.52, 4.95], [2.3, 5.14, 7.96], [3.58, 13.7, 2.76], [9.17, 6.71, 3.53], [8.86, 9.02, 6.07], [4.61, 11.25, 9.4], [11.52, 13.41, 3.68], [1.14, 1.32, 6.35], [1.41, 12.95, 3.32], [3.23, 3.05, 10.88], [13.77, 3.82, 1.5], [7.67, 4.82, 9.25], [13.22, 11.77, 10.85], [14.27, 10.32, 4.23], [9.18, 8.54, 14.47], [2.13, 4.09, 4.1], [1.76, 14.28, 10.9]]}}, "density": {"method": "The volume that VASP's r²SCAN+rVV10 gave after the learned potential's quench.", "known_error": "It was about 4% under the measured density in 32 chalcogenide glasses and films.", "g_per_cm3": 4.32}, "thermal_conductivity": {"method": "Calculated by the harmonic theory of Allen and Feldman, in r²SCAN+rVV10 without spin, by our plane-wave PAW DFT code. That relaxed the cell's atoms again at its volume, to 0.003 eV/Å, and found its force constants by perturbation theory, at 300 eV and Γ. They were interpolated to 4×4×4 wavevectors, with the long-ranged forces of the Born charges. A mode's diffusivity sums its couplings to the others by the heat flux, and we gave that sum's delta function a Gaussian's standard deviation of 0.36 meV, which is four spacings of the lower half of the modes. The modes have Bose–Einstein statistics, and the structure is frozen at every temperature. Anharmonicity, the long free paths of sound waves, any electrons' heat and a film's interfaces are left out.", "known_error": "It usually reads low, and it failed its check on changes. For about 35 chalcogenide glasses and films at room temperature, it gave a median of about 0.75 of the measured value, and 0.6 to 1.15 for eight in ten. Most bulk selenides read about 0.7, as did Ge₂Sb₂Te₅, the best-measured film, while one laboratory's films and two Te-rich glasses mostly read high. It followed the changes among bulk Ge–Ga–Se glasses, but among like tellurides it did worse than assuming none. Other temperatures are unchecked, and many such glasses soften or crystallise below 600 K.", "at_300_k_w_per_m_k": 0.147, "along_x_y_and_z_at_300_k_w_per_m_k": [0.135, 0.156, 0.151], "by_temperature_w_per_m_k": {"100 K": 0.134, "150 K": 0.141, "200 K": 0.145, "250 K": 0.146, "300 K": 0.147, "400 K": 0.148, "500 K": 0.149, "600 K": 0.149}}, "dielectric_response": {"method": "Perturbation theory in r²SCAN+rVV10 by our DFT code, on one shifted k-point, with the ions' part from the harmonic modes at Γ. One soft mode can dominate that part in a cell.", "known_error": "These weren't checked against measurements, and defect levels in a quenched cell's gap can inflate them. In 99 chalcogenide cells the electronic constant was a median 6% above that of a method in VASP, and the static one 9%.", "electronic_dielectric_constant": 7.69, "static_dielectric_constant": 12.0, "mean_born_charges_e": {"As": 1.62, "Ge": 2.45, "Se": -0.72}}, "run_times": ["r²SCAN+rVV10 relaxation, perturbation theory with a field and Allen–Feldman sums in our DFT code (103 atoms): 1,268 s on 16 vCPUs (AMD EPYC)."]}